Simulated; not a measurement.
{"formula": "Pd14ZnAs", "space_group": "Amm2", "property": "orbital make-up of the electronic states", "method": {"name": "r²SCAN, with Löwdin's projections of the states", "program": "our DFT code", "known_error": "In our tests on 61 crystals, our DFT code and VASP agreed within 0.05 eV on a centre and 1 point on a share nine times in ten, but another choice of orbitals often changes a share by 10 to 60% of itself, and typically moves a centre by 0.1 eV, or by 0.3 for an early metal's d and 0.7 for a metal's p."}, "notes": ["Our DFT code projects the states on free atoms' orbitals, made orthogonal by Löwdin's method, and our own script averages over energy, so counts and shares are approximate.", "A shell's centre is the mean energy of the middle 80% of its filled states, over all its element's atoms, and its marks are the means around their 10% and 90% points. Its count includes its share of the bonds, so a formally empty shell has one too.", "In our tests against measurement (in arXiv:1505.05245 and arXiv:2007.11150), r²SCAN put the d states of Zn and Cd 1.6 to 3.2 eV too high.", "Energies are from the Fermi level, and states are counted down to −12 eV, or −17 for Zn 3d, As 4s and As 4p. A shell may have gaps between its marks, so its centre is a mean and needn't be a level. Weight in a distant band can pull a mark far out, and the centre too.", "Densities of states are of both spins, and are converged to about 5%, except beside narrow peaks and in dips. Those at the Fermi level are averaged over about 0.1 eV, so beside a steep edge they take in its tail.", "The rest of the states lies in shells that aren't named, such as most elements' outer s, or in no orbital, as between the atoms. Most metals' empty p shells aren't projected on, so their neighbours' counts and shares take in part of that weight."], "values": {"filled_shells": {"Pd 4d": {"electrons_per_atom": 9.3, "centre_eV": -2.54, "lower_mark_eV": -4.6, "upper_mark_eV": -0.5}, "Zn 3d": {"electrons_per_atom": 10.0, "centre_eV": -7.21, "lower_mark_eV": -7.3, "upper_mark_eV": -6.4}, "As 4s": {"electrons_per_atom": 1.7, "centre_eV": -11.86, "lower_mark_eV": -12.8, "upper_mark_eV": -3.0}, "As 4p": {"electrons_per_atom": 3.3, "centre_eV": -5.1, "lower_mark_eV": -6.9, "upper_mark_eV": -1.5}}, "states_at_the_fermi_level_per_eV_per_atom": 1.03, "mean_states_per_eV_per_atom_in_ranges_from_the_fermi_level": {"−1.5 to 0 eV": 1.61, "−0.3 to 0 eV": 1.35, "0 to 0.3 eV": 0.72, "0 to 1.5 eV": 0.4}, "shares_at_the_fermi_level_percent": {"Pd 4d": 90, "As 4p": 2, "As 4s": 1, "the rest": 8}, "states_at_the_fermi_level_per_eV_per_atom_of_its_element": {"Pd 4d": 1.06, "Zn 3d": 0.01, "As 4s": 0.085, "As 4p": 0.28}}, "structure": {"cell": {"a": 8.934, "b": 5.788, "c": 9.225}, "sites": [["Pd", "2a", 0, 0, 0], ["Pd", "2a", 0, 0, 0.4931], ["Pd", "4c", 0.2435, 0, 0.6806], ["Pd", "4c", 0.2468, 0, 0.1908], ["Pd", "4d", 0, 0.2471, 0.7501], ["Pd", "4e", 0.5, 0.2471, 0.6536], ["Pd", "8f", 0.2691, 0.2425, 0.9352], ["Zn", "2b", 0.5, 0, 0.3949], ["As", "2b", 0.5, 0, 0.8865]], "relaxed_in": "r²SCAN", "starting_structure": "a calculated one from the Alexandria database"}, "ground_state": {"method": "r²SCAN", "program": "our DFT code", "energy_above_hull_meV_per_atom": 63, "magnetic_order": "none"}, "notes_on_the_results": {"notes": ["Within 1.5 eV of the Fermi level the density of states, per eV and atom and averaged over about 0.1 eV, is highest (2.01) at −0.75 eV. Within 1.5 eV of the Fermi level it is lowest (0.24) at +0.95 eV."]}, "run_times": {"this_property": ["Our DFT code, r²SCAN single point with density of states (16 atoms, 196 k-points, 1,568-point k-mesh for the density of states): 3.1 min on 16 vCPUs (Intel Xeon)."]}}